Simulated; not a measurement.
{"film": "amorphous In–Ga–Zn oxide (In:Ga:Zn = 1:4:1)", "defect": "one H in an oxygen vacancy", "method": "Plane-wave PAW DFT in VASP 6.6.1, with the potentials In_d, Ga_d_GW, Zn, O and H, at 450 eV, in a periodic amorphous cell of about 72 metal atoms, made self-consistent at the one k-point (¼, ¼, ¼). Each run begins with a rough one in PBEsol, which in a charged cell gives a BRMIX warning, as it starts from neutral atoms. Every run is a single point at a structure that r²SCAN relaxed in our DFT code, in a cell that a learned potential had quenched. A defect's structure is a minimum from a search about one site. It needn't be the lowest there, nor its charge the stable one. The cell has one defect for about 100 O, and a uniform background cancels any charge. Its O are matched to the perfect film's by the least movement, which also names any vacant site, and a distance from the defect is from the nearest of that site and its H. r²SCAN and LAK are meta-GGAs, and HSE06 is a screened hybrid. A shift is a core electron's binding energy, as XPS sees it, less its element's mean in the perfect cell. An initial-state shift has no hole, and is that of the depth of r²SCAN's 1s level, for the metals too. A shift with the hole comes from the cost in total energy of taking an electron from one atom's O 1s, In 3d, Ga 2p or Zn 2p shell and out of the cell, while the valence electrons relax, without spin, and the atoms and the other core electrons are held. That cost less the 1s level's depth is set against its mean over eight O, or two atoms of that metal, drawn at random from the perfect cell, and the difference is added to the initial-state shift. A defect's cell is aligned with the perfect one on the levels of the half of the atoms that lie furthest from the defect. The atoms described are any hydroxyl's O, the nearest metal to any H on metal and, where electrons are trapped, the nearby metal or pair of metals whose spheres gain most s electrons in r²SCAN. Beside an H, those must also match the metals that hold the electrons in our DFT code. If that leaves no O or no metal, the most changed one is added, which is that within 4 Å whose 1s level the defect moves most, up or down. In, Ga and Zn count as bonded to O within 2.65, 2.35 and 2.5 Å, and to H within 2.45, 2.2 and 2.25, and H to O within 1.3.", "film's_making": "The film is modelled by 8 cubic, periodic and stoichiometric cells of 174 atoms, with no surface and no hydrogen of their own. A learned potential cooled each from a melt, at 10 K/ps from 1,900 to 700 K, at no pressure. r²SCAN relaxed the cells to zero pressure, though a cube keeps a shear stress of about 1 GPa, and aged them: it put a vacancy (neutral, and +2) or a proton at each O, or a hydride beside each metal atom, relaxed, undid that and relaxed again, and kept any form that was over 0.04 eV lower with no O–O or metal–metal bond. A wider search can still find lower ones. A sputtered or ALD film isn't made so, and its structure may differ.", "known_errors": "An initial-state shift can have the wrong sign beside a defect: in our first 450 or so defects, r²SCAN's hole added 0.4 to 1.0 eV at a hydroxyl, and took 0.3 to 1.0 eV from a metal with trapped electrons, 0.2 ± 0.1 from a hydride's metal and 0.1 ± 0.2 from an O beside a vacancy. Beside a charged defect that was alone, with no free carriers, the shifts would be roughly 0.2 eV higher for each positive charge and lower for each negative one, which can be 100% of them, and that isn't added. The few drawn atoms leave the zero of the shifts with a hole unsure by about 0.04 eV, or 8% of a shift of 0.5 eV. In five defects' cells, a cutoff of 600 eV or four k-points moved r²SCAN's shifts by at most 0.01 eV, or 2% of their mean size. Between gases, such shifts were within about 5% of those of PySCF with all electrons, though each metal had only two or three gases. No larger cell was tried, and no second code has repeated a film.", "lab_check": "Against hydroxyls' measured O 1s shifts in eight crystalline hydroxides and oxyhydroxides, r²SCAN's were 14% (0.16 eV) off on average, mostly too small, which passes our bar of 25%. LAK's and HSE06's were 12% off. In amorphous InGaZnO₄, ZnGa₂O₄ and ZnAl₂O₄, seven separations of O 1s from a metal's line, less the same in that metal's own oxide, were 92% (0.23 eV) off in r²SCAN, which misses that bar, though the sources themselves scatter by 0.1 to 0.3 eV. The shifts of metal–metal bonds in GaSe and InSe had the right sign and were 33% too small, but are too few for a test. No shift at a vacancy or a hydride was checked.", "series": "XPS shifts: single H atoms in oxygen vacancies in amorphous In–Ga–Zn oxide (In:Ga:Zn = 1:4:1)", "cell": {"name": "cell 4, site 149", "atoms_with_no_defect": "In12 Ga48 Zn12 O102", "side_Å": 12.87, "film's_density_g/cm³": 5.53}, "charge": "+1", "hydrogen_is": "H on metal", "metals_about_the_vacant_site_in_the_perfect_film": "InGa2Zn", "atoms_within_4_Å_of_the_defect_or_described_below,_by_their_numbers_in_this_cell,_xyz_in_Å": "the vacant site: 0.02 -0.10 -0.45; H 173: 0.00 0.00 0.00; Ga 48: -1.07 -1.13 0.47; Zn 70: 0.78 1.38 0.78; Ga 33: -0.41 1.32 -2.27; In 2: 1.26 -1.75 -1.66; O 92: 1.14 0.18 -2.56; O 99: -0.02 -2.64 -0.09; O 155: 0.67 2.33 -1.04; O 139: -2.50 -1.01 -0.67; O 79: -2.01 1.67 -1.32; O 83: 2.70 -1.09 -0.21; O 170: -0.48 1.87 2.15; O 75: -1.76 -0.94 2.12; O 169: 1.33 -1.48 2.25; O 171: -1.54 -0.05 -3.15; O 82: 2.52 1.16 1.59; Ga 58: 2.83 -0.64 1.63; O 118: -0.51 -2.66 -2.69; Ga 26: -3.07 0.22 -2.08; Ga 42: -1.59 0.76 3.06; In 0: 2.62 1.75 -2.29; Ga 55: -1.19 -3.65 -1.30; Zn 62: 1.13 -3.34 1.66", "atoms": [{"line": "O 1s of atom 92", "is": "the most changed O within 4 Å", "neighbours_(and_how_many_O_each_metal_has)": "Ga at 1.94 Å (5 O), In at 2.13 Å (5 O), Ga at 2.15 Å (5 O), In at 2.18 Å (6 O)", "from_the_defect_Å": 2.41, "in_the_perfect_film": "Ga at 1.97 Å (5 O), Ga at 1.99 Å (6 O), In at 2.16 Å (6 O), In at 2.17 Å (6 O)", "moved_from_there_Å": 0.2, "initial-state_shift_in_r²SCAN_eV": 0.54, "of_which_the_change_from_the_perfect_film_eV": 0.39, "shift_with_the_hole_eV": {"r²SCAN": 0.3, "LAK": 0.31, "HSE06": 0.34}}, {"line": "Ga 2p of atom 48", "is": "the nearest metal to an H on metal", "neighbours": "O at 1.80, 1.83 and 1.93 Å; H at 1.62 Å; nearest metal Ga at 3.08 Å", "from_the_defect_Å": 1.62, "in_the_perfect_film": "O at 1.81, 1.83, 1.84 and 1.94 Å; nearest metal Ga at 3.02 Å", "moved_from_there_Å": 0.13, "initial-state_shift_in_r²SCAN_eV": 0.45, "of_which_the_change_from_the_perfect_film_eV": 0.46, "shift_with_the_hole_eV": {"r²SCAN": 0.23, "LAK": 0.21, "HSE06": 0.24}}], "other_atoms_within_4_Å": {"columns": "the atom (and its neighbours), its distance from the defect in Å, its initial-state shift in r²SCAN, and the change in that from the perfect film, in eV", "rows": ["Zn 70 (4 O and 1 H, was 5 O) 1.76 0.27 0.60", "Ga 33 (5 O, was 6 O) 2.34 0.27 0.37", "In 2 (5 O, was 6 O) 2.39 0.84 0.41", "O 99 (InGa2Zn) 2.57 0.83 0.36", "O 155 (InGa2Zn) 2.58 0.42 0.35", "O 139 (Ga3) 2.69 -0.22 0.18", "O 79 (Ga3) 2.83 0.45 0.37", "O 83 (InGa2) 2.87 0.23 0.19", "O 170 (Ga2Zn) 2.89 -0.34 0.06", "O 75 (Ga3) 2.91 0.00 0.03", "O 169 (Ga2Zn) 3.00 -0.21 0.04", "O 171 (Ga3Zn) 3.12 0.02 0.17", "O 82 (Ga2Zn) 3.20 -0.43 0.09", "Ga 58 (4 O) 3.33 -0.27 0.07", "O 118 (InGa2) 3.45 0.20 0.17", "Ga 26 (5 O) 3.50 -0.18 0.10", "Ga 42 (5 O) 3.53 -0.09 -0.01", "In 0 (6 O) 3.69 0.18 0.11", "Ga 55 (4 O) 3.84 0.71 0.17", "Zn 62 (5 O) 3.90 -0.14 0.07"]}, "initial-state_shifts_in_r²SCAN_of_the_cell's_101_O": {"mean_change_from_the_perfect_film_of_the_12_within_4_Å_eV": 0.2, "greatest_eV": {"here": 0.95, "at_the_same_sites_in_the_perfect_film": 0.89}, "number_over_+0.8_eV": {"here": 5, "at_the_same_sites_in_the_perfect_film": 3}}, "rough_addition_to_the_shifts_beside_the_defect_if_it_were_alone,_with_no_background_or_free_carriers,_as_a_point_charge_in_the_film's_calculated_static_permittivity_eV": 0.22, "mean_seconds_for_one_hole_on_16_vCPUs,_with_the_last_two_starting_from_r²SCAN's_orbitals": {"the start in PBEsol": 237, "r²SCAN": 386, "LAK": 424, "HSE06": 2636}, "run_times": ["r²SCAN ground state, with core levels and field gradients, in VASP, 2 runs (174 atoms): 761 to 909 s each on 16 vCPUs (AMD EPYC, Intel Xeon).", "single points with a core hole in r²SCAN, then LAK, then HSE06, in VASP, 2 runs (174 atoms): 3,477 to 3,888 s each on 16 vCPUs (AMD EPYC, Intel Xeon).", "LAK ground state, with core levels and field gradients, in VASP (174 atoms): 838 s on 16 vCPUs (Intel Xeon).", "HSE06 ground state, with core levels and field gradients, in VASP (174 atoms): 4,381 s on 16 vCPUs (AMD EPYC)."]}